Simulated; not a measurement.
{"formula": "Cu2CdSnTe4", "space_group": "I-42m", "property": "point defect", "of": {"defect": "Cu vacancy"}, "method": {"name": "HSE06 supercell at one k-point, with the atoms held where r²SCAN+rVV10 left them after a search in PBEsol, and corrected for its size", "program": "VASP 6.6.1, with our DFT code for the band gap and the permittivities, and pydefect 0.10.1 for the correction", "known_error": "This sort of defect wasn't checked systematically, but donors' levels deeper than 0.1 eV were 0.3 eV from measured ones on average, and anion vacancies' 0.5 eV."}, "notes": ["A shallow level's depth isn't the hybrid's own, since the model takes its mass and permittivity from the study in r²SCAN.", "The remaining notes are on the crystal's structure and ground state.", "r²SCAN+rVV10 puts Cu's and Ag's filled d levels too high, so such a compound's gap is typically 0.6 to 1.1 eV too narrow, and can close.", "With spin–orbit coupling a gap in r²SCAN+rVV10 is usually too narrow, so it needn't be nearer the real one than the gap without."], "caution": "Some of these results are doubtful; see the notes after them.", "structure": {"cell": {"a": 6.218, "c": 12.299}, "sites": [["Cu", "4d", 0, 0.5, 0.25], ["Cd", "2a", 0, 0, 0], ["Sn", "2b", 0, 0, 0.5], ["Te", "8i", 0.2479, 0.2479, 0.358]], "relaxed_in": "r²SCAN+rVV10", "starting_structure": "a calculated one from the Materials Project"}, "values": {"host_band_gap_eV": 0.71, "stable_charges": [0, -1], "transition_levels": [{"charges": "0/-1", "above_valence_band_eV": 0.04, "below_conduction_band_eV": 0.67, "kind": "shallow acceptor"}]}, "ground_state": {"method": "r²SCAN+rVV10", "program": "our DFT code", "energy_above_hull_meV_per_atom": 12, "magnetic_order": "none"}, "notes_on_the_results": {"notes": ["Charges from +1 to −1 were calculated, in a supercell of 48 atoms whose images lie 11.6 Å apart. There, at one mean-value k-point, away from Γ, VASP relaxed six defect structures with PBEsol, and then, with r²SCAN+rVV10, the best at each charge that the defect held. A relaxation stops, often at its first step in the second functional, once it is predicted to gain under 4 meV more in the first or 8 meV in the second, and that gain is counted. One that runs out of steps may have up to 50 meV left. The size correction (after Kumagai and Oba) uses a static permittivity of 12.9 to 13.7 by axis, from our DFT code's perturbation theory with r²SCAN. That functional gives this crystal a direct gap of only 0.21 eV, so the permittivity is a rough one, from a coarse k-mesh that avoids the points of high symmetry.", "VASP then ran HSE06 on two of the defect's structures and on the perfect cell, with the atoms held. Those are the states that were stable in r²SCAN or might become so, and the hybrid hasn't tested any other charge. The valence-band top is the perfect cell's highest level, moved by r²SCAN's step from its k-point to the true top, and the gap of 0.7 eV is HSE06's by our DFT code. Spin–orbit coupling is left out, and may narrow that gap by up to a few tenths of an eV.", "As the Fermi level rises through the gap, the defect's charge goes from 0 to −1. (0/−1) is shallow: no deeper state of its hole was found, and a hydrogen-like model with a calculated band mass of 0.45 free-electron masses binds it by roughly 0.036 eV. No positive state was found to be stable in the gap.", "Counting from the valence-band top, the study from r²SCAN+rVV10's energies, in the same gap, has (0/−1) shallow, about 0.036 eV from the valence-band top by a hydrogen-like model.", "At a charge of −1, its 4 nearest Te (at first 2.57 Å away) move about 0.15 Å inwards.", "In HSE06 some of the charge is in a band at a charge of 0, so that state is left out.", "These further numbers aren't settled. A state at a charge of 0 isn't counted, since some of the charge is in a band. If it is counted, then by HSE06's own states, at 0 and −1, (0/−1) lies 0.06 eV above the valence-band top. The energy of so spread a hole depends on the cell. At its one k-point, the perfect crystal's highest filled level lies 0.13 eV below the valence-band top, and the hole gains up to 0.09 eV by exchange with itself."]}, "run_times": {"this_property": ["Our DFT code, r²SCAN single point, 2 runs (8 atoms): 9 s (36 k-points) and 13 s (144 k-points) on 4 vCPUs (AMD EPYC).", "Our DFT code, r²SCAN single point with band energies, 4 runs (8 atoms): from 9 s (5×5×5 k-mesh, bands at 3 k-points) to 23 s (5×5×5 k-mesh, bands at 61 k-points) on 4 vCPUs (AMD EPYC), summing to 54 s.", "Our DFT code, HSE06 single point with band energies, 2 runs (8 atoms, 75 k-points): 79 s (bands at 2 k-points) and 1.8 min (bands at 3 k-points) on 16 vCPUs (AMD EPYC).", "Our DFT code, HSE06 single point (8 atoms, 75 k-points): 40 s on 16 vCPUs (AMD EPYC).", "Our DFT code, r²SCAN DFPT permittivity and Born charges with their ground state (8 atoms, 32 k-points): 8.8 min on 4 vCPUs (AMD EPYC).", "Our DFT code, r²SCAN DFPT Γ-point phonons with their ground state (8 atoms, 32 k-points): 29 min on 4 vCPUs (AMD EPYC).", "pydefect, finite-size charge corrections, 6 runs: 2 to 4 s each on 4 vCPUs (AMD EPYC), summing to 18 s.", "Its runs, timed or not, include those on the perfect crystal, and the semilocal search for the defect's structures."]}}